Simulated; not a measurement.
{"formula": "Si3P4", "space_group": "P-43m", "property": "Seebeck coefficient against doping and temperature", "of": {"carriers": "holes"}, "method": {"name": "Boltzmann equation at a constant relaxation time, on r²SCAN's bands with spin–orbit coupling", "program": "The DFT code and BoltzTraP2 26.3.1", "known_error": "In our tests on 18 doped crystals with gaps under 1 eV in r²SCAN, it missed 76 measured coefficients by 24 μV/K in the median, and nine in ten by under 100."}, "notes": ["Each mass is that of one parabolic band with as many holes and the same conductivity or Seebeck coefficient. Those are of the holes alone, and count the undoped crystal's own among them.", "While one sign of carrier conducts, the coefficient depends on how the relaxation time changes with energy, and not on its length. The second set of values has scattering in proportion to the density of states, which in doped crystals missed measurements by more, nearly always falling short, and sometimes had the wrong sign.", "Doping only moves the Fermi level in the static crystal's bands, which is crude at 10²¹ per cm³. Phonon drag and polarons are left out, and whether the crystal can be so doped or so heated isn't calculated."], "caution": "Some of these results are doubtful; see the notes after them.", "structure": {"cell": {"a": 5.083}, "sites": [["Si", "3c", 0, 0.5, 0.5], ["P", "4e", 0.2274, 0.2274, 0.2274]], "relaxed_in": "r²SCAN", "starting_structure": "a calculated one from the Alexandria database"}, "values": {"net_doping_per_cm3": [1e+18, 1e+19, 1e+20, 1e+21], "seebeck_coefficient_microvolt_per_K": {"300 K": [604, 410, 239, 89], "600 K": [583, 527, 334, 155], "900 K": [84, 379, 385, 201]}, "seebeck_coefficient_with_scattering_by_density_of_states_microvolt_per_K": {"300 K": [445, 254, 106, 60], "600 K": [260, 407, 230, 100], "900 K": [-257, 13, 291, 141]}, "conductivity_over_relaxation_time_1e18_per_ohm_m_s": {"300 K": [0.057, 0.57, 5.7, 52], "600 K": [0.064, 0.53, 5.3, 50], "900 K": [0.53, 0.72, 4.9, 47]}, "undoped_seebeck_coefficient_microvolt_per_K": {"300 K": 31, "600 K": 41, "900 K": 36}, "undoped_seebeck_coefficient_with_scattering_by_density_of_states_microvolt_per_K": {"300 K": -299, "600 K": -349, "900 K": -278}, "undoped_conductivity_over_relaxation_time_1e18_per_ohm_m_s": {"300 K": 2.7e-05, "600 K": 0.037, "900 K": 0.53}, "undoped_carriers_of_each_sign_per_cm3": {"300 K": 230000000000000.0, "600 K": 3.3e+17, "900 K": 5.1e+18}, "fermi_level_below_the_valence_band_top_eV": {"300 K": [-0.09, -0.03, 0.04, 0.15], "600 K": [-0.26, -0.15, -0.03, 0.13], "900 K": [-0.34, -0.28, -0.11, 0.09]}, "conductivity_mass_in_electron_masses": {"300 K": [0.5, 0.5, 0.5, 0.54], "600 K": [0.53, 0.53, 0.54, 0.57], "900 K": [0.57, 0.57, 0.57, 0.6]}, "seebeck_mass_in_electron_masses": {"300 K": [2.4, 2.4, 2.9, 3.1], "600 K": [3.0, 3.0, 3.1, 3.2], "900 K": [3.2, 3.2, 3.2, 3.2]}, "highest_power_factor_over_relaxation_time_1e10_W_per_m_K2_s": {"300 K": 47, "600 K": 120, "900 K": 190}, "doping_at_that_power_factor_per_cm3": {"300 K": 4e+20, "600 K": 1e+21, "900 K": 1e+21}, "seebeck_coefficient_at_that_power_factor_microvolt_per_K": {"300 K": 138, "600 K": 155, "900 K": 201}, "gap_of_these_bands_eV": 0.6}, "ground_state": {"method": "r²SCAN", "program": "dft", "energy_above_hull_meV_per_atom": 31, "magnetic_order": "none"}, "notes_on_the_results": {"notes": ["The undoped crystal's own electrons and holes change the coefficient by 10 μV/K or more up to 10¹⁸ per cm³ at 600 K and up to 10¹⁹ at 900 K, and the second set's often at heavier doping and lower temperature too. Those values hang on the gap, and on giving electrons and holes the same relaxation time. r²SCAN usually makes a gap too narrow. HSE06 gives these bands a gap of 1.02 eV.", "The bands have a gap of 0.60 eV, against a gap of 0.61 eV without spin–orbit coupling.", "Within 0.3 eV of their top, the valence bands have maxima at R (one valley, shared by 2 bands), at R (one valley, 0.02 eV lower), at a point near k = (0.14, 0.14, 0) (12 valleys, 0.07 eV lower) and at Γ (one valley, 0.14 eV lower). Here k is in the reciprocal axes of the conventional cell. Valleys with a barrier of under 15 meV between them count as one. Where two bands cross, the interpolation can make the crossing look like a valley.", "The sums count the calculated bands' states within 1.2 eV of the band edges, with BoltzTraP2's limit on the Fermi function's argument (fd._FD_XMAX) set to 60. For the second set, our script finds the mean squared velocity at each energy in bins of 0.005 meV, on up to eight randomly shifted k-meshes.", "BoltzTraP2 interpolated the bands from 270 k-points that symmetry leaves distinct, and misses further points near the edges by about 1 meV. As a check, the sums were repeated with those further points in the interpolation, with other random shifts. That changes the given tables of Seebeck coefficients and conductivities by 9% or less, with a coefficient's size taken as at least 86 μV/K and at most 500.", "The undoped values hang on the gap, and the coefficient above all on the assumption that electrons and holes have the same relaxation time. At 300, 600 and 900 K the two sets disagree even in its sign, so the bands alone don't settle it. At 300 K they hold only for a perfect crystal, since a real one's defects can outnumber so few carriers.", "The highest power factor is sought among the dopings of 10¹⁷ to 10²¹ per cm³ that give the coefficient the carriers' own sign, and leave the Fermi level within 0.5 eV of the gap. At 600 and 900 K it is still rising at one of those limits.", "The remaining notes are on the crystal's structure and ground state.", "At its size, the gap in r²SCAN is typically 20 to 40% too narrow, by our tests, and can be under half the real one."]}, "run_times": {"this_property": ["r²SCAN+SOC single point with band energies (7 atoms, 128 k-points, bands at 28 k-points): 15 s on 4 vCPUs (AMD EPYC).", "r²SCAN+SOC single point with band energies, 2 runs (7 atoms, 128 k-points): 14 s (bands at 119 k-points) and 17 s (bands at 151 k-points) on 16 vCPUs (AMD EPYC).", "BoltzTraP2, band interpolation and Boltzmann transport, 2 runs (7 atoms, 16 bands): 18 s (270 irreducible k-points) and 20 s (298 irreducible k-points) on 4 vCPUs (Intel Xeon).", "BoltzTraP2, band interpolation and search for valleys (7 atoms, 16 bands, 270 irreducible k-points): 4 s on 4 vCPUs (AMD EPYC).", "Together these used 12 vCPU-minutes."]}}